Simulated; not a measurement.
{"formula": "AgAlO2", "space_group": "P6_3/mmc", "property": "point defect", "of": {"defect": "C on O's site"}, "method": {"name": "HSE06 supercell at one k-point, with the atoms held where r²SCAN left them after a search in PBEsol, and corrected for its size", "program": "VASP 6.6.1, with our DFT code for the band gap and the permittivities, and pydefect 0.10.1 for the correction", "known_error": "Only two deep acceptors' levels were checked, which were 0.06 and 0.13 eV deeper than measured."}, "notes": ["Charges from +4 to −2 were calculated, in a supercell of 96 atoms whose images lie 10.0 Å apart. There, at one mean-value k-point, away from Γ, VASP relaxed 21 defect structures with PBEsol, and then, with r²SCAN, the best at each charge that the defect held. A relaxation stops, often at its first step in the second functional, once it is predicted to gain under 4 meV more in the first or 8 meV in the second, and that gain is counted. One that runs out of steps may have up to 50 meV left. The size correction (after Kumagai and Oba) uses a static permittivity of 8.1 to 11.0 by axis.", "Each charge's spin was chosen in PBEsol, at a k-point that splits degenerate levels, so a higher one may be the true one. Only the nearest neighbours are listed, so longer bonds may be left out.", "The remaining notes are on the crystal's structure and ground state.", "r²SCAN puts Cu's and Ag's filled d levels too high, so such a compound's gap is typically 0.8 to 1.5 eV too narrow, and can close."], "caution": "Some of these results are doubtful; see the notes after them.", "structure": {"cell": {"a": 2.88, "c": 12.26}, "sites": [["Ag", "2c", "1/3", "2/3", 0.25], ["Al", "2a", 0, 0, 0], ["O", "4f", "1/3", "2/3", 0.0779]], "relaxed_in": "r²SCAN", "starting_structure": "a measured one from the Crystallography Open Database"}, "values": {"host_band_gap_eV": 2.84, "stable_charges": [1, 0, -1], "transition_levels": [{"charges": "+1/0", "above_valence_band_eV": 0.71, "below_conduction_band_eV": 2.13}, {"charges": "0/-1", "above_valence_band_eV": 2.26, "below_conduction_band_eV": 0.58}]}, "ground_state": {"method": "r²SCAN", "program": "our DFT code", "energy_above_hull_meV_per_atom": 0, "magnetic_order": "none"}, "notes_on_the_results": {"notes": ["VASP then ran HSE06 on five of the defect's structures and on the perfect cell, with the atoms held. Those are the states that were stable in r²SCAN or might become so, and the hybrid hasn't tested any other charge. The valence-band top is the perfect cell's highest level, moved by r²SCAN's step from its k-point to the true top, and the gap of 2.8 eV is HSE06's by our DFT code.", "As the Fermi level rises through the gap, the defect's charge goes from +1 to 0, then −1. (+1/0) lies 0.71 eV above the valence-band top and 2.13 eV below the conduction-band bottom. (0/−1) lies 2.26 eV above the valence-band top and 0.58 eV below the conduction-band bottom.", "Counting from the valence-band top, the study from r²SCAN's energies, in the same gap, has (+1/0) at 0.99 eV; (0/−1) at 2.33 eV.", "At a charge of −1, with one unpaired electron and 61% of the atoms' spin on one C, it has 1 Ag at 1.96 Å and 3 Al at 2.01 to 2.12 Å, where O had 3 Al at 1.92 Å and 1 Ag at 2.11 Å, and lies 0.3 Å off the site. At a charge of 0, with two unpaired electrons and 64% of the atoms' spin on one C, it has 1 Ag at 1.95 Å and 3 Al at 2.16 Å, where O had 3 Al at 1.92 Å and 1 Ag at 2.11 Å, and lies 0.3 Å off the site. At a charge of +1, with three unpaired electrons and 46% of the atoms' spin on one C, it has 1 Ag at 1.96 Å and 3 Al at 2.19 Å, where O had 3 Al at 1.92 Å and 1 Ag at 2.11 Å, and lies 0.3 Å off the site.", "HSE06 often makes so wide a gap too narrow, by a few tenths of an eV or, in the widest, by over 2 eV, so levels may lie further from one edge or both than is given, and one just inside the true gap may be missed."]}, "run_times": {"this_property": ["Our DFT code, r²SCAN single point (8 atoms, 128 k-points): 5 s on 4 vCPUs (AMD EPYC).", "Our DFT code, HSE06 single point with band energies (8 atoms, 128 k-points, bands at 2 k-points): 14 s on 16 vCPUs (AMD EPYC).", "Our DFT code, r²SCAN single point with band energies (8 atoms, 300 k-points, bands at 4 k-points): 5 s on 4 vCPUs (AMD EPYC).", "Our DFT code, r²SCAN DFPT Γ-point phonons, permittivity and Born charges with their ground state (8 atoms, 300 k-points, further k-points of its own for the field's response): 13 s on 16 vCPUs (AMD EPYC).", "pydefect, finite-size charge corrections, 34 runs: 2 to 3 s each on 4 vCPUs, summing to 77 s.", "Its runs, timed or not, include those on the perfect crystal, and the semilocal search for the defect's structures."]}}